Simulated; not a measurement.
{"formula": "V5NiPd4", "space_group": "P4/mmm", "property": "magnetic ground state among collinear orders", "method": {"name": "r²SCAN", "program": "dft", "known_error": "On metals of V to Ni other than oxides and halides in our tests, it told rightly whether a magnet has a net moment or is an antiferromagnet in 82 of 96, made strong magnets' net moments 14% too large on average, and gave moments to 13 of 22 that have no magnetic order. Its competing phases and elements may have used any of our builds. Put on one zero, their energies agreed within 0.13 meV per atom in nine of ten, but about one magnetic run in fifty ended in another state."}, "notes": ["The moments are spins alone, and a site's is that within a sphere whose radius is about 0.4 of its atom's shortest bond.", "A label such as V1 counts that element's sites, in the structure's order.", "Plain r²SCAN's moments in the antiferromagnetic metals that we tested were about right where the measured ones are large, but 1 to 2 μB too high where those are about 2 μB or less. Plain r²SCAN also gives moments, small or large, to many metals that have no magnetic order."], "caution": "Some of these results are doubtful; see the notes after them.", "values": {"magnetic_order": "antiferromagnetic", "kind_of_order_is_decided_in_this_method": true, "net_moment_μB_per_formula_unit": 0.0, "site_moments_μB": {"V1": [1.3, -1.3], "V2": [1.27, -1.27], "V3": [1.19, -1.19]}, "list_of_orders": [{"order": "the ground state's order (spins opposed in all of the V1–V1 pairs at 2.69 Å, none of the V3–V3 pairs at 3.41 Å and none of the V1–V2 pairs at 3.90 Å)", "energy_meV_per_magnetic_atom": -66}, {"order": "spins opposed in all of the V1–V1 pairs at 2.69 Å, none of the V3–V3 pairs at 3.41 Å and all of the V1–V2 pairs at 3.90 Å", "energy_meV_per_magnetic_atom": -51}, {"order": "spins opposed in all of the V1–V1 pairs at 2.69 Å, all of the V3–V3 pairs at 3.41 Å and none of the V1–V2 pairs at 3.90 Å", "energy_meV_per_magnetic_atom": -41}, {"order": "parallel spins (0.2 to 1.1 μB on V and 0.7 μB on Ni)", "energy_meV_per_magnetic_atom": 0}]}, "structure": {"cell": {"a": 2.688, "c": 19.038}, "sites": [["V", "1a", 0, 0, 0], ["V", "2g", 0, 0, 0.2051], ["V", "2g", 0, 0, 0.4105], ["Ni", "1d", 0.5, 0.5, 0.5], ["Pd", "2h", 0.5, 0.5, 0.1026], ["Pd", "2h", 0.5, 0.5, 0.3068]], "relaxed_in": "r²SCAN", "starting_structure": "a calculated one from the Alexandria database"}, "ground_state": {"method": "r²SCAN", "program": "dft", "energy_above_hull_meV_per_atom": 56}, "notes_on_the_results": {"notes": ["By their coarse meshes of k-points, the list's energies can be several meV off.", "Spins are opposed in all of the V1–V1 pairs at 2.69 Å and in all of the V2–V2 pairs at 2.69 Å. The spins form alternating (110) layers, 1.9 Å apart.", "This is the lowest state found from 39 collinear starts. The list's distances and energies, per V, are from rougher runs with fewer k-points, on one structure close to the final one. With the two compared states relaxed and with the full k-points, this state lies 61 meV per V below the state without moments."]}}